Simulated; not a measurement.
{"formula": "Rh2CuGa", "space_group": "Fm-3m", "property": "surface energy and work function", "of": {"face": "(1 0 0)", "terminations": ["CuGa, with 2 Rh at 1.48 Å beneath it as cut", "2 Rh, with CuGa at 1.48 Å beneath it as cut"]}, "method": {"name": "r²SCAN on a slab", "program": "dft", "known_error": "In our r²SCAN tests, work functions were 0.2 eV too low on average and up to 0.7 (37 faces of 16 crystals), and five elements' mean surface energies within 21% of measurement; compounds' are untested."}, "notes": ["The surface stress is rough: in our test on one face of a metal, it went from 0.8 to 1.9 N/m with the mesh and the thickness.", "The cut breaks 22.7 Rh–Cu (2.57 Å), 22.7 Rh–Ga (2.57 Å), 11.4 Cu–Ga (2.97 Å) and 11.4 Rh–Rh (2.97 Å) bonds per nm², for the two new faces together.", "The slab's two sides differ, so its energy and stress are their means, and any pair of numbers is in the order of the terminations.", "The slab is bare and stoichiometric. A learned potential (PET-OMat) chose its cut and starting positions, from which r²SCAN relaxed it, with its middle held. A reconstruction may have been missed, and no other thickness was tried."], "values": {"mean_surface_energy_J_per_m2": 2.27, "work_function_eV": [4.02, 4.32], "mean_tensile_surface_stress_averaged_over_directions_N_per_m": 1.3, "outer_atoms_move_out_from_slab_middle_A": [{"Cu": 0.01, "Ga": -0.16}, {"Rh": -0.13}]}, "structure": {"cell": {"a": 5.936}, "sites": [["Rh", "8c", 0.25, 0.25, 0.25], ["Cu", "4a", 0, 0, 0], ["Ga", "4b", 0.5, 0.5, 0.5]], "relaxed_in": "r²SCAN", "starting_structure": "a calculated one from the Materials Project", "slab": {"atoms": 20, "thickness_A": 14.8, "surface_cell": {"a": 4.2, "b": 4.2, "gamma": 90.0}}}, "ground_state": {"method": "r²SCAN", "program": "dft", "energy_above_hull_meV_per_atom": 18, "magnetic_order": "none"}, "run_times": {"this_property": ["The learned potential PET-OMat, first guess at the structure, which DFT may not use (4 atoms): 7 s on 4 vCPUs (AMD EPYC).", "The learned potential PET-OMat, screening and relaxations of candidate slabs, 3 runs (at most 112 atoms): from 27 s (1 face) to 51 s (7 faces) on 16 vCPUs, summing to 1.9 min.", "r²SCAN relaxation in a fixed cell, 5 runs (cell with vacuum): from 13 s (20 atoms, 81 k-points, 5 steps) to 1.9 min (40 atoms, 45 k-points, 5 steps) on 16 vCPUs, summing to 4.2 min.", "r²SCAN single point, 6 runs: from 34 s (20 atoms, 169 k-points, cell with vacuum) to 3.9 min (40 atoms, 104 k-points, cell with vacuum) on 16 vCPUs (Intel Xeon), summing to 8.3 min.", "r²SCAN single point, 3 runs (4 atoms): from 50 s (3,211 k-points) to 1.8 min (4,030 k-points) on 4 vCPUs (Intel Xeon), summing to 4.0 min.", "Together these used 4.1 vCPU-hours.", "These runs were for 5 cuts of its faces together."]}}